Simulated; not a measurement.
{"series": "The ions of ZrHₙF, in the gas", "what_changes": "the number of H ligands, n", "about": "These values are gathered from the members' own records, and the series may have further members that aren't given here. A pair of members is compared in the methods that have both. The methods disagree on it if two put it in opposite orders, each by more than any stated margin, and it's otherwise too close to tell if one is within that margin. Signs are counted likewise. A percentage is null where the mean size is within the margin. Agreement between methods doesn't show that they're right.", "quantities": [{"quantity": "the vertical ionisation energy, in eV", "methods_and_checks": ["Single points in PySCF, in a triple-zeta basis with diffuse functions (quadruple zeta for CCSD(T)), on ωB97X-D3(BJ) structures, with a shared spin–orbit shift and, unless the value is vertical, zero-point energy. A member may never have been made. The check that follows covers only the members that are marked as within it. On 24 measured vertical ionisation energies of transition metals' compounds (d⁰ and d¹⁰ halides and oxides, metallocenes and two carbonyls), ωB97M-V is off by a mean of 0.22 eV (2.3%), which passes the limit of 5% that was set beforehand, as do its trends."], "members": [{"member": "ZrF", "note": "It's within the check. The methods disagree on the spin of ZrF: the quartet is lower in PBE0-D3(BJ) and r²SCAN-D4, by up to 0.18 eV. The relaxed ZrF is taken as the doublet in every method. In the reference determinant of B2GP-PLYP-D3(BJ), ZrF is a mixture of spins (⟨S²⟩ is 0.92, against 0.75 for a pure doublet), which makes B2GP-PLYP-D3(BJ) less sure.", "ωB97M-V": 6.75, "PBE0-D3(BJ)": 6.58, "r²SCAN-D4": 6.65, "B2GP-PLYP-D3(BJ)": 6.72, "CCSD(T)": 6.92}, {"member": "ZrHF", "ωB97M-V": 7.04, "PBE0-D3(BJ)": 7.2, "r²SCAN-D4": 7.26, "B2GP-PLYP-D3(BJ)": 7.12, "CCSD(T)": 7.14}, {"member": "ZrH2F", "ωB97M-V": 7.81, "PBE0-D3(BJ)": 7.86, "r²SCAN-D4": 7.84, "B2GP-PLYP-D3(BJ)": 7.86, "CCSD(T)": 7.83}], "agreement": {"margin": 0.05, "all methods": {"on_each_member's_sign": {"agree": 3, "disagree": 0}, "on_each_pair's_order": {"agree": 3, "disagree": 0}}, "PBE0-D3(BJ) against ωB97M-V": {"on_each_member's_sign": {"agree": 3, "disagree": 0}, "on_each_pair's_order": {"agree": 3, "disagree": 0}, "mean_difference": 0.0133, "mean_absolute_difference_as_percent_of_the_mean_size": 1.8, "mean_absolute_difference_in_changes_between_members_as_percent_of_their_mean_size": 31.1}, "r²SCAN-D4 against ωB97M-V": {"on_each_member's_sign": {"agree": 3, "disagree": 0}, "on_each_pair's_order": {"agree": 3, "disagree": 0}, "mean_difference": 0.05, "mean_absolute_difference_as_percent_of_the_mean_size": 1.6, "mean_absolute_difference_in_changes_between_members_as_percent_of_their_mean_size": 30.2}, "B2GP-PLYP-D3(BJ) against ωB97M-V": {"on_each_member's_sign": {"agree": 3, "disagree": 0}, "on_each_pair's_order": {"agree": 3, "disagree": 0}, "mean_difference": 0.0333, "mean_absolute_difference_as_percent_of_the_mean_size": 0.7, "mean_absolute_difference_in_changes_between_members_as_percent_of_their_mean_size": 10.4}, "CCSD(T) against ωB97M-V": {"on_each_member's_sign": {"agree": 3, "disagree": 0}, "on_each_pair's_order": {"agree": 3, "disagree": 0}, "mean_difference": 0.0967, "mean_absolute_difference_as_percent_of_the_mean_size": 1.3, "mean_absolute_difference_in_changes_between_members_as_percent_of_their_mean_size": 14.2}}}, {"quantity": "the adiabatic ionisation energy, in eV", "methods_and_checks": ["Single points in PySCF, in a triple-zeta basis with diffuse functions (quadruple zeta for CCSD(T)), on ωB97X-D3(BJ) structures, with a shared spin–orbit shift and, unless the value is vertical, zero-point energy. A member may never have been made. Each ion has the lowest form that any start reached. Other isomers weren't searched for, and may lie lower. The check that follows covers only the members that are marked as within it. On 23 measured adiabatic ionisation energies of transition metals' compounds (small oxides, carbonyls, Cp compounds and three monofluorides), ωB97M-V is off by a mean of 0.22 eV (2.9%), which passes the limit of 5% that was set beforehand, as do its trends."], "members": [{"member": "ZrF", "note": "The methods disagree on the spin of ZrF: the quartet is lower in PBE0-D3(BJ) and r²SCAN-D4, by up to 0.18 eV. The relaxed ZrF is taken as the doublet in every method. In the reference determinant of B2GP-PLYP-D3(BJ), ZrF is a mixture of spins (⟨S²⟩ is 0.92, against 0.75 for a pure doublet), which makes B2GP-PLYP-D3(BJ) less sure.", "ωB97M-V": 6.77, "PBE0-D3(BJ)": 6.55, "r²SCAN-D4": 6.65, "B2GP-PLYP-D3(BJ)": 6.7, "CCSD(T)": 6.9}, {"member": "ZrHF", "ωB97M-V": 6.94, "PBE0-D3(BJ)": 7.08, "r²SCAN-D4": 7.13, "B2GP-PLYP-D3(BJ)": 7.02, "CCSD(T)": 7.04}, {"member": "ZrH2F", "ωB97M-V": 7.51, "PBE0-D3(BJ)": 7.54, "r²SCAN-D4": 7.54, "B2GP-PLYP-D3(BJ)": 7.54, "CCSD(T)": 7.52}], "agreement": {"margin": 0.05, "all methods": {"on_each_member's_sign": {"agree": 3, "disagree": 0}, "on_each_pair's_order": {"agree": 3, "disagree": 0}}, "PBE0-D3(BJ) against ωB97M-V": {"on_each_member's_sign": {"agree": 3, "disagree": 0}, "on_each_pair's_order": {"agree": 3, "disagree": 0}, "mean_difference": -0.0167, "mean_absolute_difference_as_percent_of_the_mean_size": 1.8, "mean_absolute_difference_in_changes_between_members_as_percent_of_their_mean_size": 48.6}, "r²SCAN-D4 against ωB97M-V": {"on_each_member's_sign": {"agree": 3, "disagree": 0}, "on_each_pair's_order": {"agree": 3, "disagree": 0}, "mean_difference": 0.0333, "mean_absolute_difference_as_percent_of_the_mean_size": 1.6, "mean_absolute_difference_in_changes_between_members_as_percent_of_their_mean_size": 41.9}, "B2GP-PLYP-D3(BJ) against ωB97M-V": {"on_each_member's_sign": {"agree": 3, "disagree": 0}, "on_each_pair's_order": {"agree": 3, "disagree": 0}, "mean_difference": 0.0133, "mean_absolute_difference_as_percent_of_the_mean_size": 0.8, "mean_absolute_difference_in_changes_between_members_as_percent_of_their_mean_size": 20.3}, "CCSD(T) against ωB97M-V": {"on_each_member's_sign": {"agree": 3, "disagree": 0}, "on_each_pair's_order": {"agree": 3, "disagree": 0}, "mean_difference": 0.08, "mean_absolute_difference_as_percent_of_the_mean_size": 1.1, "mean_absolute_difference_in_changes_between_members_as_percent_of_their_mean_size": 16.2}}}, {"quantity": "the adiabatic electron affinity, in eV", "methods_and_checks": ["Single points in PySCF, in a triple-zeta basis with diffuse functions (quadruple zeta for CCSD(T)), on ωB97X-D3(BJ) structures, with a shared spin–orbit shift and, unless the value is vertical, zero-point energy. A member may never have been made. Each ion has the lowest form that any start reached. Other isomers weren't searched for, and may lie lower. The check that follows covers only the members that are marked as within it. On 36 measured adiabatic electron affinities of transition metals' compounds (mostly oxides and carbonyls, with only two halides), ωB97M-V is off by a mean of 0.20 eV (9.8%), which passes the limit of 12% that was set beforehand, as do its trends."], "members": [{"member": "ZrF", "note": "The methods disagree on the spin of ZrF: the quartet is lower in PBE0-D3(BJ) and r²SCAN-D4, by up to 0.18 eV. The relaxed ZrF is taken as the doublet in every method. In the reference determinant of B2GP-PLYP-D3(BJ), ZrF is a mixture of spins (⟨S²⟩ is 0.92, against 0.75 for a pure doublet), which makes B2GP-PLYP-D3(BJ) less sure. Its own record has more doubts.", "ωB97M-V": 0.78, "PBE0-D3(BJ)": 0.99, "r²SCAN-D4": 0.85, "B2GP-PLYP-D3(BJ)": 0.71, "CCSD(T)": 0.78}, {"member": "ZrHF", "note": "In the reference determinant of CCSD(T), ZrHF⁻ is a mixture of spins (⟨S²⟩ is 0.93, against 0.75 for a pure doublet), which makes CCSD(T) and B2GP-PLYP-D3(BJ) less sure.", "ωB97M-V": 0.84, "PBE0-D3(BJ)": 0.75, "r²SCAN-D4": 0.75, "B2GP-PLYP-D3(BJ)": 0.74, "CCSD(T)": 0.99}, {"member": "ZrH2F", "note": "The methods disagree on the spin of ZrH2F⁻: the singlet is lower in B2GP-PLYP-D3(BJ), by up to 0.04 eV. The relaxed ZrH2F⁻ is taken as the triplet in every method.", "ωB97M-V": 0.75, "PBE0-D3(BJ)": 0.82, "r²SCAN-D4": 0.83, "B2GP-PLYP-D3(BJ)": 0.67, "CCSD(T)": 0.74}], "agreement": {"margin": 0.05, "all methods": {"on_each_member's_sign": {"agree": 3, "disagree": 0}, "on_each_pair's_order": {"agree": 0, "disagree": 2, "too_close_to_tell": 1}}, "PBE0-D3(BJ) against ωB97M-V": {"on_each_member's_sign": {"agree": 3, "disagree": 0}, "on_each_pair's_order": {"agree": 0, "disagree": 2, "too_close_to_tell": 1}, "mean_difference": 0.0633, "mean_absolute_difference_as_percent_of_the_mean_size": 15.6, "mean_absolute_difference_in_changes_between_members_as_percent_of_their_mean_size": 333.3}, "r²SCAN-D4 against ωB97M-V": {"on_each_member's_sign": {"agree": 3, "disagree": 0}, "on_each_pair's_order": {"agree": 0, "disagree": 2, "too_close_to_tell": 1}, "mean_difference": 0.02, "mean_absolute_difference_as_percent_of_the_mean_size": 10.1, "mean_absolute_difference_in_changes_between_members_as_percent_of_their_mean_size": 188.9}, "B2GP-PLYP-D3(BJ) against ωB97M-V": {"on_each_member's_sign": {"agree": 3, "disagree": 0}, "on_each_pair's_order": {"agree": 1, "disagree": 0, "too_close_to_tell": 2}, "mean_difference": -0.0833, "mean_absolute_difference_as_percent_of_the_mean_size": 10.5, "mean_absolute_difference_in_changes_between_members_as_percent_of_their_mean_size": 33.3}, "CCSD(T) against ωB97M-V": {"on_each_member's_sign": {"agree": 3, "disagree": 0}, "on_each_pair's_order": {"agree": 2, "disagree": 0, "too_close_to_tell": 1}, "mean_difference": 0.0467, "mean_absolute_difference_as_percent_of_the_mean_size": 6.8, "mean_absolute_difference_in_changes_between_members_as_percent_of_their_mean_size": 177.8}}}, {"quantity": "the peak of the total cross section for ionisation by electrons, in Å²", "methods_and_checks": ["The binary-encounter-Bethe (BEB) model, on PySCF's Hartree–Fock orbitals with its threshold moved to DFT's ionisation energy, or on G₀W₀'s levels from ωB97X-D3(BJ). Both have core potentials beyond Ne. On 1 measured peak cross section of a transition metal's compound, BEB on Hartree–Fock's levels is off by 0.30 Å² (2.0%), but that is too few to judge."], "members": [{"member": "ZrF", "note": "The methods disagree on the spin of ZrF: the quartet is lower in PBE0-D3(BJ) and r²SCAN-D4, by up to 0.18 eV. The relaxed ZrF is taken as the doublet in every method. In the reference determinant of B2GP-PLYP-D3(BJ), ZrF is a mixture of spins (⟨S²⟩ is 0.92, against 0.75 for a pure doublet), which makes B2GP-PLYP-D3(BJ) less sure.", "BEB on Hartree–Fock's levels": 6.51, "BEB on G₀W₀'s levels": 7.52}, {"member": "ZrHF", "BEB on Hartree–Fock's levels": 6.48, "BEB on G₀W₀'s levels": 7.46}, {"member": "ZrH2F", "BEB on Hartree–Fock's levels": 6.48, "BEB on G₀W₀'s levels": 7.26}], "agreement": {"BEB on G₀W₀'s levels against BEB on Hartree–Fock's levels": {"on_each_member's_sign": {"agree": 3, "disagree": 0}, "on_each_pair's_order": {"agree": 2, "disagree": 0, "too_close_to_tell": 1}, "mean_difference": 0.923, "mean_absolute_difference_as_percent_of_the_mean_size": 14.2, "mean_absolute_difference_in_changes_between_members_as_percent_of_their_mean_size": 766.7}}}, {"quantity": "the mean static electronic polarisability, in Å³", "methods_and_checks": ["ωB97M-V without its VV10 term, in PySCF, with all electrons in x2c-TZVPPall and diffuse functions. The polarisability is the electronic part alone, from the dipole in small static fields. The check that follows covers only the members that are marked as within it. On 16 measured polarisabilities (of hydrides, halides, three metallocenes and OsO4), ωB97M-V is off by a mean of 0.31 Å³ (3.6%), which passes the limit of 6% that was set beforehand, as do its trends."], "members": [{"member": "ZrF", "note": "The methods disagree on the spin of ZrF: the quartet is lower in PBE0-D3(BJ) and r²SCAN-D4, by up to 0.18 eV. The relaxed ZrF is taken as the doublet in every method. In the reference determinant of B2GP-PLYP-D3(BJ), ZrF is a mixture of spins (⟨S²⟩ is 0.92, against 0.75 for a pure doublet), which makes B2GP-PLYP-D3(BJ) less sure.", "ωB97M-V": 15.3}, {"member": "ZrHF", "ωB97M-V": 12.4}, {"member": "ZrH2F", "ωB97M-V": 8.47}]}]}